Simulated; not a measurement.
{"formula": "RuSe2", "space_group": "Pa-3", "property": "band gap under pressure", "method": {"name": "r²SCAN, from cells of slightly less and more volume with the shape and atoms relaxed, at 0 K", "program": "dft", "known_error": "In our tests of r²SCAN on nine mostly stiff crystals without moments, the gap's dE/d ln V was on average 1.0 eV from the measured one and its dE/dP 7 meV per GPa, though a soft crystal's error per GPa can be many times that."}, "caution": "Some of these results are doubtful; see the notes after them.", "values": {"gap_slope_with_pressure_meV_per_GPa": -6.5, "gap_slope_with_log_volume_eV": 0.97, "least_direct_gap_slope_with_log_volume_eV": 0.42, "hydrostatic_bulk_modulus_GPa": 149}, "structure": {"cell": {"a": 5.971}, "sites": [["Ru", "4a", 0, 0, 0], ["Se", "8c", 0.3803, 0.3803, 0.3803]], "relaxed_in": "r²SCAN", "starting_structure": "a measured one from the Crystallography Open Database"}, "ground_state": {"method": "r²SCAN", "program": "dft", "energy_above_hull_meV_per_atom": 0, "band_gap_eV": 0.5, "magnetic_order": "none"}, "notes_on_the_results": {"notes": ["With 2% less and more volume (steps of 0.02 in ln V), and the shape and atoms relaxed, the pressure changes by +3.13 and −2.84 GPa, which is a bulk modulus of 149 GPa.", "The r²SCAN gap changes by −19 meV when squeezed and by +19 meV when stretched, so dE/d ln V is 0.97 eV and dE/dP is −6.5 meV per GPa.", "The least direct gap changes by −8 meV when squeezed and by +9 meV when stretched, so its dE/d ln V is 0.42 eV and its dE/dP is −2.8 meV per GPa.", "A slope of under 1 eV in the volume is within the method's error, so even its sign is unsure.", "The remaining notes are on the crystal's structure and ground state.", "At its size, the gap in r²SCAN is typically 20 to 40% too narrow, by our tests, and can be under half the real one."]}, "run_times": {"this_property": ["r²SCAN relaxation in a fixed cell, 3 runs (12 atoms, 250 k-points): from 10 s to 13 s (both of those: 2 steps) on 16 vCPUs (AMD EPYC), summing to 35 s.", "r²SCAN single point with band energies, 3 runs (12 atoms, bands at 32 k-points): from 22 s (108 k-points) to 22 s (5×5×5 k-mesh) on 4 vCPUs (Intel Xeon), summing to 66 s.", "Together these used 14 vCPU-minutes."]}}